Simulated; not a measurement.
{"material": "amorphous Si₀.₆La₀.₄O₁.₈ on Si", "family": "amorphous insulators on silicon, germanium and other cubic channels", "design": {"channel": "Si", "host": "Si", "guest": "La", "share": 0.4, "nitrogen": 0}, "what": "one periodic stack of amorphous Si₀.₆La₀.₄O₁.₈ and Si(001), with two interfaces", "formula": "La16O88Si112", "method": "A stack is periodic, with two abrupt interfaces on Si(001), and has no native oxide, interlayer, hydrogen or fixed charge. The insulator has just enough extra anions to take the electrons of the faces' cut bonds. The insulator was melted and quenched between the faces by the learned potential PET-MAD, with every mass set to 25 u, under restraints that keep the channel whole, its back bonds free of anions, the anions apart and the film unpolarised. Then r²SCAN relaxed it for up to about eight steps at one k-point, with the channel's inner planes held, and lined up the two sides by the potentials at their atoms. The insulator's edges are medians over 6 cells of the glass alone, which PET-MAD quenched and r²SCAN relaxed. They are from PBE0 with 1/ε∞ of exact exchange, in one snapshot of PET-MAD's zero-point and 300 K vibrations. The channel's edges are HSE06's at r²SCAN's lattice, with the valence edge raised as spin–orbit coupling raises r²SCAN's. The code is our DFT code, but for the channel's lattice and spin–orbit shift and the glass's ε∞, which are VASP's.", "check_against_measurements": {"summary": "This method failed its check, against internal photoemission from one group on 12 channels and photoemission from seven groups on silicon. Between channels, a change in the insulator's conduction edge over the channel's valence edge was 0.68 eV off (root mean square), where 0.5 was allowed and predicting no change gives 0.70. A change of insulator was 0.69 eV off for electrons, against 0.64, and 0.87 for holes, against 0.92. Without silica, both were about twice as far off as predicting no change. Against internal photoemission, the conduction edges of insulators other than silica lay 0.5 eV too low on silicon, on average, and 0.5 eV too high on germanium. Barriers for holes were 0.7 eV too high on average, and Al₂O₃'s and HfO₂'s on silicon 0.9 to 2.3 eV too high. Nine of the alloy channels weren't compared, SiGe among them. The channel's gap, which the barrier for electrons subtracts, is unchecked, as are the density, the permittivity and the bonds.", "properties": {}}, "caveats": ["The potential feels no long-range field, and it sets where the ions near the interface end up, and so the interface's dipole. Melting eight pairs again in r²SCAN moved their mean barriers by up to 0.7 eV, and the standard errors leave that out.", "A stack has a gap if r²SCAN gives it over 0.3 eV at its one k-point. The others are averaged in, and the mean is unsound if they are the majority.", "By our own rule, a cell is partly crystallised if its cations' strongest Bragg peak is over half a perfect crystal's. Glassy ones have 0.15 to 0.4 of it, and some lie between.", "The hybrid's gaps of these glasses can miss those of real films by about 2 eV either way. Silica's is 9.9 eV against a measured 8.9 (Afanas'ev and Stesmans, 2000)."], "against_photoemission": "This very pair wasn't compared. In the check's Si₀.₆Hf₀.₄O₂ on Si, the insulator's conduction edge over the channel's valence edge is 0.28 eV above one group's measured value, and the barrier for holes is 1.22 eV above one group's measured value. In the check's SiO₂ on Si, the insulator's conduction edge over the channel's valence edge is 0.11 eV below the median of 3 series of measurements (whose values span 0.2 eV), and the barrier for holes is 1.13 eV above the median of 5 series of measurements (whose values span 0.5 eV). This design may miss by another amount.", "this_stack": {"electron_barrier_ev": 2.389, "hole_barrier_ev": 3.848, "r2scan_gap_at_one_k_point_ev": 1.174}, "mean_of_all_stacks": {"electron_barrier_ev": 2.479, "hole_barrier_ev": 3.758, "percent_with_a_gap": 90.0}, "partly_crystallised": false, "strongest_bragg_peak_of_the_cations": 0.29, "mean_atom_of_the_channel_faces": {"bonds_to_insulator_anions": 2.0, "bonds_to_insulator_cations": 0.0, "bonds_along_the_face": 0.0, "share_with_under_four_bonds": 0.0}, "largest_force_left_ev_angstrom": 0.135, "quench_ps": 13.8, "structure_from_learned_potential": {"lattice_angstrom": [[10.88, 0.0, 0.0], [0.0, 10.88, 0.0], [0.0, 0.0, 32.095]], "sites_fractional": [["Si", 0.0324, 0.0047, 0.4186], ["Si", 0.2158, 0.2255, 0.4235], ["Si", 0.9675, 0.4685, 0.4279], ["Si", 0.2763, 0.7693, 0.4239], ["Si", 0.4809, 0.9731, 0.4224], ["Si", 0.7607, 0.2617, 0.426], ["Si", 0.5223, 0.5268, 0.4274], ["Si", 0.7317, 0.7297, 0.4226], ["Si", 0.1143, 0.3718, 0.3824], ["Si", 0.3738, 0.1262, 0.384], ["Si", 0.1389, 0.8699, 0.3772], ["Si", 0.38, 0.6249, 0.3819], ["Si", 0.6225, 0.3756, 0.3843], ["Si", 0.8734, 0.1184, 0.3845], ["Si", 0.6229, 0.8693, 0.3803], ["Si", 0.8757, 0.6192, 0.3833], ["Si", 0.9939, 0.2458, 0.3394], ["Si", 0.256, 0.0036, 0.3376], ["Si", 0.0, 0.7466, 0.3399], ["Si", 0.248, 0.4984, 0.341], ["Si", 0.4988, 0.251, 0.3409], ["Si", 0.7489, 0.9987, 0.34], ["Si", 0.499, 0.7472, 0.3377], ["Si", 0.7487, 0.498, 0.3399], ["Si", 0.125, 0.125, 0.2966], ["Si", 0.375, 0.375, 0.2966], ["Si", 0.125, 0.625, 0.2966], ["Si", 0.375, 0.875, 0.2966], ["Si", 0.625, 0.125, 0.2966], ["Si", 0.875, 0.375, 0.2966], ["Si", 0.625, 0.625, 0.2966], ["Si", 0.875, 0.875, 0.2966], ["Si", 0.0, 0.0, 0.2542], ["Si", 0.25, 0.25, 0.2542], ["Si", 0.0, 0.5, 0.2542], ["Si", 0.25, 0.75, 0.2542], ["Si", 0.5, 0.0, 0.2542], ["Si", 0.75, 0.25, 0.2542], ["Si", 0.5, 0.5, 0.2542], ["Si", 0.75, 0.75, 0.2542], ["Si", 0.125, 0.375, 0.2119], ["Si", 0.375, 0.125, 0.2119], ["Si", 0.125, 0.875, 0.2119], ["Si", 0.375, 0.625, 0.2119], ["Si", 0.625, 0.375, 0.2119], ["Si", 0.875, 0.125, 0.2119], ["Si", 0.625, 0.875, 0.2119], ["Si", 0.875, 0.625, 0.2119], ["Si", 0.0, 0.25, 0.1695], ["Si", 0.25, 0.0, 0.1695], ["Si", 0.0, 0.75, 0.1695], ["Si", 0.25, 0.5, 0.1695], ["Si", 0.5, 0.25, 0.1695], ["Si", 0.75, 0.0, 0.1695], ["Si", 0.5, 0.75, 0.1695], ["Si", 0.75, 0.5, 0.1695], ["Si", 0.125, 0.125, 0.1271], ["Si", 0.375, 0.375, 0.1271], ["Si", 0.125, 0.625, 0.1271], ["Si", 0.375, 0.875, 0.1271], ["Si", 0.625, 0.125, 0.1271], ["Si", 0.875, 0.375, 0.1271], ["Si", 0.625, 0.625, 0.1271], ["Si", 0.875, 0.875, 0.1271], ["Si", 0.9994, 0.9997, 0.0853], ["Si", 0.2495, 0.2521, 0.084], ["Si", 0.9995, 0.5001, 0.0859], ["Si", 0.2523, 0.7473, 0.0833], ["Si", 0.4973, 0.002, 0.0854], ["Si", 0.7466, 0.2538, 0.0848], ["Si", 0.4983, 0.503, 0.0816], ["Si", 0.7483, 0.7494, 0.0843], ["Si", 0.1233, 0.3783, 0.0427], ["Si", 0.3752, 0.1284, 0.0419], ["Si", 0.1198, 0.8725, 0.043], ["Si", 0.3747, 0.6255, 0.036], ["Si", 0.6273, 0.38, 0.0395], ["Si", 0.8738, 0.1255, 0.0446], ["Si", 0.6189, 0.8737, 0.0434], ["Si", 0.8733, 0.621, 0.0433], ["Si", 0.9752, 0.271, 0.0035], ["Si", 0.2595, 0.985, 0.0037], ["Si", 0.0157, 0.7245, 0.0018], ["Si", 0.2217, 0.5176, 0.9968], ["Si", 0.5285, 0.2262, 0.001], ["Si", 0.7317, 0.0148, 0.0052], ["Si", 0.4746, 0.7861, 0.9963], ["Si", 0.7754, 0.4834, 0.997], ["Si", 0.878, 0.4195, 0.6464], ["O", 0.5878, 0.3973, 0.6855], ["La", 0.2376, 0.5047, 0.4906], ["O", 0.1164, 0.6235, 0.9858], ["O", 0.3644, 0.4317, 0.85], ["O", 0.6992, 0.2124, 0.4702], ["O", 0.6934, 0.8448, 0.5547], ["O", 0.7506, 0.3899, 0.6215], ["O", 0.9814, 0.4519, 0.6109], ["Si", 0.1179, 0.1394, 0.8416], ["O", 0.6363, 0.1235, 0.9923], ["O", 0.3554, 0.2183, 0.7166], ["O", 0.8529, 0.3104, 0.7438], ["La", 0.3419, 0.894, 0.8175], ["O", 0.4363, 0.7002, 0.6924], ["O", 0.3426, 0.3795, 0.5452], ["La", 0.1967, 0.4009, 0.8894], ["Si", 0.2603, 0.9852, 0.6055], ["La", 0.3858, 0.6373, 0.6285], ["O", 0.4881, 0.0301, 0.9273], ["O", 0.4614, 0.0269, 0.6799], ["La", 0.0083, 0.0937, 0.6228], ["O", 0.7599, 0.1904, 0.82], ["O", 0.5172, 0.4644, 0.6101], ["O", 0.8221, 0.8186, 0.8929], ["O", 0.2282, 0.698, 0.4639], ["Si", 0.7243, 0.2753, 0.862], ["O", 0.0176, 0.511, 0.473], ["O", 0.5546, 0.0162, 0.4644], ["Si", 0.5224, 0.1679, 0.9138], ["O", 0.2109, 0.0388, 0.8259], ["O", 0.9208, 0.6283, 0.8235], ["O", 0.124, 0.1113, 0.4384], ["O", 0.5941, 0.8905, 0.8755], ["Si", 0.6863, 0.7056, 0.5763], ["O", 0.3629, 0.8532, 0.8869], ["O", 0.9294, 0.2857, 0.6658], ["Si", 0.6683, 0.6748, 0.781], ["O", 0.0419, 0.6966, 0.7304], ["O", 0.9489, 0.77, 0.9577], ["La", 0.2565, 0.369, 0.7692], ["O", 0.1978, 0.0378, 0.9606], ["O", 0.6853, 0.5922, 0.5432], ["O", 0.8163, 0.6872, 0.6017], ["Si", 0.406, 0.6681, 0.7397], ["Si", 0.9092, 0.8503, 0.489], ["O", 0.4344, 0.2131, 0.8754], ["O", 0.9651, 0.7509, 0.5197], ["O", 0.7447, 0.5479, 0.9533], ["O", 0.3739, 0.8783, 0.4385], ["O", 0.2473, 0.2916, 0.4674], ["Si", 0.5997, 0.125, 0.4949], ["Si", 0.4462, 0.1023, 0.724], ["La", 0.5488, 0.959, 0.6198], ["La", 0.9244, 0.5267, 0.7564], ["O", 0.9429, 0.9485, 0.686], ["Si", 0.069, 0.6262, 0.8303], ["O", 0.0818, 0.588, 0.8792], ["O", 0.8665, 0.5251, 0.6808], ["O", 0.8789, 0.3754, 0.9864], ["La", 0.622, 0.3425, 0.752], ["O", 0.7921, 0.791, 0.4641], ["O", 0.9865, 0.9865, 0.9224], ["La", 0.6388, 0.9291, 0.733], ["O", 0.6603, 0.0721, 0.5378], ["O", 0.8219, 0.0138, 0.596], ["O", 0.3318, 0.8557, 0.6105], ["La", 0.2752, 0.1832, 0.5311], ["O", 0.7722, 0.9542, 0.8258], ["O", 0.0026, 0.9084, 0.4554], ["O", 0.4279, 0.9979, 0.7601], ["O", 0.0375, 0.144, 0.7199], ["La", 0.852, 0.5649, 0.8924], ["Si", 0.9719, 0.2789, 0.7161], ["Si", 0.4619, 0.3243, 0.8416], ["O", 0.3702, 0.0852, 0.5914], ["O", 0.0745, 0.3804, 0.7253], ["Si", 0.1312, 0.7762, 0.7587], ["O", 0.1396, 0.2705, 0.5924], ["Si", 0.8846, 0.885, 0.9345], ["O", 0.2333, 0.4609, 0.6309], ["O", 0.3587, 0.8806, 0.9904], ["O", 0.6315, 0.6269, 0.4386], ["Si", 0.4845, 0.8868, 0.9114], ["O", 0.4632, 0.4853, 0.4716], ["O", 0.4485, 0.2791, 0.7945], ["O", 0.1249, 0.5038, 0.555], ["O", 0.6652, 0.1832, 0.8973], ["O", 0.2823, 0.7541, 0.7537], ["O", 0.8611, 0.3659, 0.4408], ["O", 0.2025, 0.0499, 0.6476], ["O", 0.7799, 0.9496, 0.9617], ["Si", 0.0843, 0.0929, 0.9351], ["O", 0.1435, 0.2756, 0.8257], ["Si", 0.13, 0.4213, 0.5973], ["O", 0.5549, 0.2352, 0.6234], ["La", 0.342, 0.2477, 0.6434], ["O", 0.3912, 0.5265, 0.7503], ["O", 0.4874, 0.2073, 0.5104], ["Si", 0.768, 0.9746, 0.5516], ["O", 0.5239, 0.7253, 0.77], ["O", 0.2593, 0.4499, 0.9545], ["O", 0.5647, 0.725, 0.6045], ["O", 0.8653, 0.9726, 0.5143], ["O", 0.684, 0.8745, 0.6694], ["La", 0.8506, 0.7501, 0.6707], ["Si", 0.7199, 0.8475, 0.8563], ["O", 0.7573, 0.743, 0.7474], ["Si", 0.9896, 0.0048, 0.7293], ["O", 0.5269, 0.7895, 0.9479], ["La", 0.9159, 0.5679, 0.5398], ["O", 0.4903, 0.2589, 0.9526], ["O", 0.0254, 0.2056, 0.9607], ["O", 0.0955, 0.9223, 0.7518], ["O", 0.9756, 0.0922, 0.8331], ["O", 0.6912, 0.7244, 0.8296], ["O", 0.6086, 0.3622, 0.847], ["O", 0.1223, 0.5214, 0.7998], ["O", 0.5921, 0.1411, 0.7327], ["O", 0.1251, 0.7583, 0.811], ["La", 0.5416, 0.4082, 0.537], ["O", 0.6967, 0.5319, 0.7789], ["Si", 0.8488, 0.0729, 0.8102], ["Si", 0.6049, 0.3699, 0.637], ["O", 0.8349, 0.3612, 0.8759], ["O", 0.1316, 0.1589, 0.8929], ["O", 0.8688, 0.0317, 0.7612], ["O", 0.1513, 0.0078, 0.5713]]}, "structure_after_r2scan": {"lattice_angstrom": [[10.88, 0.0, 0.0], [0.0, 10.88, 0.0], [0.0, 0.0, 32.095]], "sites_fractional": [["Si", 0.0345, 0.008, 0.4176], ["Si", 0.2172, 0.2291, 0.4224], ["Si", 0.9687, 0.4707, 0.4272], ["Si", 0.2767, 0.771, 0.4228], ["Si", 0.4805, 0.9748, 0.4209], ["Si", 0.7619, 0.2645, 0.4246], ["Si", 0.5245, 0.5306, 0.4271], ["Si", 0.732, 0.7334, 0.4214], ["Si", 0.1152, 0.3743, 0.3818], ["Si", 0.3745, 0.1286, 0.3835], ["Si", 0.1387, 0.8713, 0.3767], ["Si", 0.3808, 0.6259, 0.3818], ["Si", 0.6227, 0.3782, 0.3841], ["Si", 0.8733, 0.1186, 0.3845], ["Si", 0.6228, 0.8713, 0.3794], ["Si", 0.8766, 0.6215, 0.3832], ["Si", 0.9944, 0.2462, 0.3392], ["Si", 0.2567, 0.0046, 0.3373], ["Si", 0.0004, 0.7476, 0.3394], ["Si", 0.2491, 0.4994, 0.3406], ["Si", 0.5001, 0.2522, 0.3404], ["Si", 0.7497, 0.9995, 0.3394], ["Si", 0.4994, 0.7478, 0.3373], ["Si", 0.7498, 0.4995, 0.3396], ["Si", 0.125, 0.125, 0.2966], ["Si", 0.375, 0.375, 0.2966], ["Si", 0.125, 0.625, 0.2966], ["Si", 0.375, 0.875, 0.2966], ["Si", 0.625, 0.125, 0.2966], ["Si", 0.875, 0.375, 0.2966], ["Si", 0.625, 0.625, 0.2966], ["Si", 0.875, 0.875, 0.2966], ["Si", 0.0, 0.0, 0.2542], ["Si", 0.25, 0.25, 0.2542], ["Si", 0.0, 0.5, 0.2542], ["Si", 0.25, 0.75, 0.2542], ["Si", 0.5, 0.0, 0.2542], ["Si", 0.75, 0.25, 0.2542], ["Si", 0.5, 0.5, 0.2542], ["Si", 0.75, 0.75, 0.2542], ["Si", 0.125, 0.375, 0.2119], ["Si", 0.375, 0.125, 0.2119], ["Si", 0.125, 0.875, 0.2119], ["Si", 0.375, 0.625, 0.2119], ["Si", 0.625, 0.375, 0.2119], ["Si", 0.875, 0.125, 0.2119], ["Si", 0.625, 0.875, 0.2119], ["Si", 0.875, 0.625, 0.2119], ["Si", 0.0, 0.25, 0.1695], ["Si", 0.25, 0.0, 0.1695], ["Si", 0.0, 0.75, 0.1695], ["Si", 0.25, 0.5, 0.1695], ["Si", 0.5, 0.25, 0.1695], ["Si", 0.75, 0.0, 0.1695], ["Si", 0.5, 0.75, 0.1695], ["Si", 0.75, 0.5, 0.1695], ["Si", 0.125, 0.125, 0.1271], ["Si", 0.375, 0.375, 0.1271], ["Si", 0.125, 0.625, 0.1271], ["Si", 0.375, 0.875, 0.1271], ["Si", 0.625, 0.125, 0.1271], ["Si", 0.875, 0.375, 0.1271], ["Si", 0.625, 0.625, 0.1271], ["Si", 0.875, 0.875, 0.1271], ["Si", 0.9996, 0.9995, 0.0856], ["Si", 0.2499, 0.2514, 0.0844], ["Si", 0.9993, 0.5001, 0.0861], ["Si", 0.2528, 0.7479, 0.0834], ["Si", 0.4976, 0.0015, 0.0854], ["Si", 0.7465, 0.2533, 0.0851], ["Si", 0.4988, 0.5026, 0.0819], ["Si", 0.7483, 0.7495, 0.0844], ["Si", 0.1233, 0.377, 0.0433], ["Si", 0.3752, 0.1282, 0.0418], ["Si", 0.1201, 0.8737, 0.0431], ["Si", 0.3763, 0.6264, 0.0362], ["Si", 0.6274, 0.3794, 0.0396], ["Si", 0.8735, 0.1245, 0.045], ["Si", 0.6191, 0.873, 0.043], ["Si", 0.8732, 0.6217, 0.0434], ["Si", 0.9743, 0.271, 0.0046], ["Si", 0.2594, 0.986, 0.0035], ["Si", 0.0181, 0.7237, 0.0027], ["Si", 0.2227, 0.5174, 0.9988], ["Si", 0.5301, 0.2241, 0.0012], ["Si", 0.7324, 0.014, 0.0052], ["Si", 0.4736, 0.7885, 0.996], ["Si", 0.7761, 0.483, 0.9977], ["Si", 0.8801, 0.425, 0.6461], ["O", 0.5937, 0.3759, 0.6845], ["La", 0.2382, 0.509, 0.4896], ["O", 0.1182, 0.6226, 0.9865], ["O", 0.3666, 0.4376, 0.8477], ["O", 0.6994, 0.2169, 0.469], ["O", 0.7013, 0.8522, 0.5538], ["O", 0.755, 0.3944, 0.62], ["O", 0.9864, 0.4611, 0.6121], ["Si", 0.1116, 0.1521, 0.8425], ["O", 0.6367, 0.1211, 0.991], ["O", 0.3519, 0.2266, 0.7159], ["O", 0.8532, 0.3085, 0.7436], ["La", 0.3231, 0.9011, 0.8165], ["O", 0.4527, 0.7257, 0.6986], ["O", 0.3434, 0.3823, 0.5454], ["La", 0.2062, 0.4061, 0.8912], ["Si", 0.2623, 0.9891, 0.6071], ["La", 0.3946, 0.6533, 0.6327], ["O", 0.4805, 0.0309, 0.926], ["O", 0.4597, 0.0453, 0.676], ["La", 0.0104, 0.0986, 0.623], ["O", 0.7567, 0.1841, 0.8193], ["O", 0.5206, 0.4707, 0.6123], ["O", 0.8283, 0.8151, 0.8935], ["O", 0.2281, 0.7012, 0.4632], ["Si", 0.7221, 0.2698, 0.8609], ["O", 0.0177, 0.5122, 0.4728], ["O", 0.5541, 0.0204, 0.4627], ["Si", 0.5187, 0.1692, 0.9137], ["O", 0.212, 0.0612, 0.8248], ["O", 0.9173, 0.6246, 0.8238], ["O", 0.1253, 0.1151, 0.4371], ["O", 0.6056, 0.8981, 0.878], ["Si", 0.6881, 0.7147, 0.5763], ["O", 0.3732, 0.8508, 0.8825], ["O", 0.9297, 0.2907, 0.6655], ["Si", 0.6603, 0.6707, 0.784], ["O", 0.0287, 0.7023, 0.7306], ["O", 0.9529, 0.7698, 0.9586], ["La", 0.2537, 0.3725, 0.7695], ["O", 0.1992, 0.0401, 0.9604], ["O", 0.6888, 0.5996, 0.5438], ["O", 0.8154, 0.6957, 0.6032], ["Si", 0.4018, 0.6696, 0.7418], ["Si", 0.9112, 0.8573, 0.4872], ["O", 0.43, 0.2218, 0.8765], ["O", 0.9622, 0.7576, 0.5189], ["O", 0.7443, 0.5455, 0.9536], ["O", 0.3753, 0.8792, 0.4374], ["O", 0.2479, 0.2951, 0.4667], ["Si", 0.5985, 0.13, 0.4929], ["Si", 0.4362, 0.1054, 0.7228], ["La", 0.5685, 0.9959, 0.6165], ["La", 0.9204, 0.5252, 0.7568], ["O", 0.9524, 0.949, 0.6846], ["Si", 0.0656, 0.6272, 0.8298], ["O", 0.0837, 0.586, 0.8781], ["O", 0.8638, 0.5284, 0.6812], ["O", 0.8798, 0.3756, 0.9868], ["La", 0.6263, 0.3289, 0.7523], ["O", 0.7942, 0.8027, 0.4613], ["O", 0.9882, 0.9867, 0.9225], ["La", 0.5987, 0.9044, 0.7276], ["O", 0.6607, 0.0761, 0.5354], ["O", 0.8204, 0.0306, 0.5934], ["O", 0.3188, 0.8546, 0.615], ["La", 0.275, 0.188, 0.5309], ["O", 0.7809, 0.9458, 0.8256], ["O", 0.0105, 0.9125, 0.4555], ["O", 0.3996, 0.9939, 0.7545], ["O", 0.0394, 0.1458, 0.7182], ["La", 0.8474, 0.5593, 0.8924], ["Si", 0.9721, 0.2796, 0.7156], ["Si", 0.4615, 0.3264, 0.8408], ["O", 0.3737, 0.0821, 0.5895], ["O", 0.0733, 0.3822, 0.7255], ["Si", 0.1233, 0.7765, 0.7587], ["O", 0.1427, 0.2793, 0.5928], ["Si", 0.888, 0.8836, 0.935], ["O", 0.2389, 0.4716, 0.6303], ["O", 0.3566, 0.8807, 0.9895], ["O", 0.6334, 0.631, 0.4387], ["Si", 0.4884, 0.888, 0.91], ["O", 0.4648, 0.4908, 0.4716], ["O", 0.4451, 0.2784, 0.7941], ["O", 0.1268, 0.5096, 0.5545], ["O", 0.6606, 0.1809, 0.8965], ["O", 0.2732, 0.7479, 0.7538], ["O", 0.8629, 0.3672, 0.4396], ["O", 0.2097, 0.0671, 0.6475], ["O", 0.7826, 0.9482, 0.9621], ["Si", 0.0837, 0.0949, 0.9356], ["O", 0.1321, 0.291, 0.8277], ["Si", 0.1342, 0.4302, 0.5975], ["O", 0.5612, 0.2387, 0.6162], ["La", 0.344, 0.2546, 0.6425], ["O", 0.382, 0.5259, 0.7429], ["O", 0.4866, 0.2115, 0.5092], ["Si", 0.7723, 0.983, 0.5491], ["O", 0.5107, 0.7148, 0.777], ["O", 0.2613, 0.4492, 0.9565], ["O", 0.5633, 0.7371, 0.6026], ["O", 0.8695, 0.9815, 0.512], ["O", 0.6858, 0.8872, 0.6667], ["La", 0.8494, 0.7557, 0.6719], ["Si", 0.7264, 0.8459, 0.8569], ["O", 0.7383, 0.744, 0.7483], ["Si", 0.9924, 0.0065, 0.7287], ["O", 0.5255, 0.7913, 0.9475], ["La", 0.918, 0.5751, 0.5404], ["O", 0.4901, 0.2587, 0.9532], ["O", 0.0237, 0.2051, 0.962], ["O", 0.0995, 0.9244, 0.7514], ["O", 0.9752, 0.0953, 0.8337], ["O", 0.6902, 0.7203, 0.8321], ["O", 0.6088, 0.3588, 0.8452], ["O", 0.1214, 0.532, 0.7965], ["O", 0.5815, 0.1272, 0.7366], ["O", 0.1149, 0.7637, 0.8112], ["La", 0.5411, 0.4129, 0.5375], ["O", 0.6918, 0.5284, 0.7793], ["Si", 0.8497, 0.0689, 0.8094], ["Si", 0.61, 0.3696, 0.6352], ["O", 0.832, 0.3567, 0.8752], ["O", 0.1289, 0.1647, 0.8937], ["O", 0.8754, 0.032, 0.7607], ["O", 0.1494, 0.0101, 0.574]]}, "definitions": "The barrier for holes is the channel's valence edge less the insulator's, and that for electrons is the insulator's conduction edge less the channel's. By our own rule, the glass's valence edge passes over one filled level for every 20 anions, which in oxides usually puts it 0.2 to 0.7 eV under the highest, and with nitrogen can put it further. Its conduction edge passes over up to as many empty levels that are spread over fewer than ten atoms.", "run_times": ["r²SCAN and HSE06 on the channel's crystal in our DFT code (8 atoms): 26 s on 16 vCPUs (Intel Xeon).", "melt, quench and vibrations of the glass with PET-MAD, 6 runs (112 atoms): 1,949 to 2,708 s each on 4 vCPUs (AMD EPYC).", "r²SCAN relaxation of the glass in our DFT code, 6 runs (112 atoms): 209 to 543 s each on 16 vCPUs (AMD EPYC).", "levels of the glass in our DFT code, once with HSE06 and twice with dielectric-dependent PBE0, 6 runs (112 atoms): 307 to 638 s each on 16 vCPUs (AMD EPYC).", "melt and quench of the insulator on the channel with PET-MAD, 10 runs (216 atoms): 477 to 1,360 s each on 16 vCPUs (AMD EPYC, Intel Xeon).", "r²SCAN relaxation of the stack in our DFT code, 10 runs (216 atoms): 111 to 256 s each on 16 vCPUs (AMD EPYC, Intel Xeon)."]}